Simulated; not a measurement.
{"film": "amorphous In–Ga–Zn oxide (In:Ga:Zn = 3:1:1)", "defect": "two H in an oxygen vacancy", "series": "Pairs of H in oxygen vacancies in amorphous In–Ga–Zn oxide (In:Ga:Zn = 3:1:1), from site to site", "method": "Plane-wave PAW DFT in our DFT code, at the one k-point (¼, ¼, ¼) and at the film's own fixed lattice. r²SCAN found the structures, with the middle of a smooth cutoff at 330 eV in the searches and then at 540 eV. HSE06, DD-PBE0 and HISS are single points at those structures, at 510 eV. DD-PBE0 has 1/ε∞ = 0.26 of exact exchange, by the film's calculated ε∞, and HISS is a double range-separated hybrid. An even number of electrons was relaxed without spin, and then tested for a lower magnetic state in r²SCAN, but in the hybrids only at saddles with a narrow gap. \"HSE06, relaxed\" is no single point, but has each structure converged again in HSE06. At each charge DFT relaxed starting structures about the site, and for a full shell that stayed there a learned potential proposed more. The lowest form at the site was taken, which needn't be the lowest in the cell. Where hops were searched, it then settled, step by step, into any lower minimum that it reaches with its electrons kept, either over less than 0.2 eV or, if that minimum is no hop away, by a way no higher than its lowest hop. Values are for the settled form unless they say otherwise. At charge 0 only forms with both H on metals were searched, and others may lie lower. At +2, which was searched less widely, the pair is H₂, or one H on metal with a hydroxyl near it. A formation energy has the Fermi level at the conduction edge, counts O from ½O₂ and H from ½H₂ at rest, and has Kumagai and Oba's correction for a charge's images. A level (q/q′) is the Fermi level at which those charges tie. Levels are counted from the same method's conduction edge in the perfect cell, with its atoms at rest, so a negative one is in the gap and a positive one in the band. That edge is at Γ, from a 2×2×2 mesh. Electrons that spread over more than a quarter of the atoms are the band's, and give no value. Atoms' shares and charges, lengths and harmonic wavenumbers are r²SCAN's. A free energy adds the ideal gas and three modes for each atom that comes or goes, and no other change in the film's vibrations or edges. To see whether the glass itself had relaxed, each full shell's form was undone, with any missing O put back in the best of up to 25 holes. A form one hop away wasn't, and may include such a gain. It's the end of one of the lowest few hops, and others may end lower. In, Ga and Zn count as bonded to O within 2.65, 2.35 and 2.5 Å, and to H within 2.45, 2.2 and 2.25. A bond to O is broken or made if it passes that by 0.15 Å on both sides. Coordinates are in Å from the O, the vacant site, the H or the middle of two H.", "film's_making": "The film is modelled by 8 cubic, periodic and stoichiometric cells of 168 atoms, with no surface and no hydrogen of their own. A learned potential cooled each from a melt, at 10 K/ps from 1,900 to 700 K, at no pressure. r²SCAN relaxed the cells to zero pressure, though a cube keeps a shear stress of about 1 GPa, and aged them: it put a vacancy (neutral, and +2) or a proton at each O, or a hydride beside each metal atom, relaxed, undid that and relaxed again, and kept any form that was over 0.04 eV lower with no O–O or metal–metal bond. A wider search can still find lower ones. A sputtered or ALD film isn't made so, and its structure may differ.", "known_errors": "At 34 sites r²SCAN's search was repeated with twice the effort and another seed. Of their 60 forms, 49 kept their energy within 0.05 eV. Seven came out lower, by up to 0.4 eV (about 30% of r²SCAN's gap), and four higher, by up to 0.75. Forms in five compositions were relaxed again in cells eight times as large, in r²SCAN at the lower cutoff and with no new search. Some bare vacancies then gave their electrons to the band, and fell by 0.4 to 1.5 eV (30% of r²SCAN's gap or more), so the small cell can hold forms that a film wouldn't. They were all three neutral ones whose filled level lay within 0.3 eV of the conduction edge, three of 13 from there to 0.7, and seven of nine at +1 within 0.6, but none of 13 deeper forms. With electrons kept at the defect, 39 levels moved by 0.05 eV (root mean square; 4% of that gap), and 81 formation energies by 0.06, but 20 others, in which more than five atoms move over 0.5 Å, by 0.18 (15%). At the same structures, 16 r²SCAN levels differed in VASP by 0.04 eV, and 40 formation energies by 0.07 (root mean squares; 3 and 5% of the gap). From each method's conduction edge, 29 levels lay on average 0.57 eV higher in r²SCAN than in the RPA with G₀W₀'s edge, and 0.40 higher in HSE06 (19 and 14% of G₀W₀'s gap). DD-PBE0's and HISS's differed from the RPA's by 2 and 5% of it (root mean squares), though their gaps are 17% wider.", "lab_check": "We found no measured thermodynamic level or formation energy of this defect in an amorphous film, so those and their trends with composition are unchecked. HSE06's gap of amorphous InGaZnO₄ is 21% under measured ones, and DD-PBE0's and HISS's are 8 to 9% over.", "cell": {"atoms": "In42 Ga14 Zn14 O98", "side_Å": 13.01, "film's_density_g/cm³": 6.27}, "site": "cell 4, site 144 (InZn3), an O that was chosen at random, apart from its cell's others", "that_O_in_the_perfect_film": {"its_metals_(and_how_many_O_each_has)": "Zn at 1.96 Å (4 O), Zn at 2.06 Å (5 O), In at 2.08 Å (5 O), Zn at 2.14 Å (4 O)", "Bader_charge_e": -1.26, "electron's_potential_energy_over_the_mean_at_O_eV": 0.15, "atoms_within_3.5_Å_xyz": "O 0.00 0.00 0.00; Zn -0.48 -0.89 -1.68; Zn 1.67 -0.32 1.17; In -1.28 0.06 1.64; Zn 1.15 1.79 -0.19; O 2.71 0.53 -0.29; O 0.45 0.29 2.78; O -1.41 -2.24 1.13; O 0.03 2.42 -1.59; O 1.07 -0.39 -2.90; O -1.62 2.21 1.71; O -2.46 -0.72 -2.04; Zn 2.64 -0.90 -1.75; O 2.08 -2.08 1.79"}, "cell's_gap_eV": {"r²SCAN": 1.3, "HSE06": 2.39, "DD-PBE0": 3.17, "HISS": 3.3, "HSE06, relaxed": 2.48}, "calculated_static_permittivity_in_the_correction": 13.9, "charges": [{"charge": "+2", "starting_structures": "31, of which 1 went to another place or bonding", "hydrogen_is": "one H on metal and a hydroxyl", "hydrogen": [{"nearest_O_Å": 2.655, "its_metals": "Zn at 1.76 Å (3 O), In at 1.93 Å (4 O)", "other_H_Å": 3.437, "Bader_charge_e": -0.42}, {"nearest_O_Å": 0.978, "next_O_Å": 2.06, "between_those_O_Å": 2.92, "nearest_O's_metals": "Zn at 1.97 Å (4 O), Ga at 2.07 Å (5 O), Ga at 2.11 Å (5 O)", "other_H_Å": 3.437, "Bader_charge_e": 0.6}], "from_the_chosen_site_Å": 1.52, "film's_change": {"furthest_move": "O by 0.79 Å", "move_over_0.5_Å": "2 O and 1 Zn", "bonds_broken": "1 In–O and 1 Zn–O", "bonds_made": "2 Ga–O and 1 Zn–O"}, "atoms_within_3.5_Å_xyz": "H -1.07 1.34 0.12; H 1.07 -1.34 -0.12; Zn -1.16 0.52 -1.43; O 1.94 -1.05 -0.46; O -1.82 -0.80 1.49; Zn 1.36 1.24 1.72; Zn 1.97 0.66 -1.45; O -1.19 -1.46 -1.74; O 0.40 1.02 -2.58; O 1.76 -0.59 2.19; O 2.16 1.91 0.14; O 0.05 -2.84 0.85; In -1.77 1.47 1.91; In -0.07 -1.63 2.55; In -1.82 -2.55 -0.03; O -0.01 1.70 3.01", "H's_wavenumbers_cm⁻¹": [3511, 1331, 936, 849, 796, 497], "formation_energy_eV": {"r²SCAN": 1.91, "HSE06": 2.07, "DD-PBE0": 2.77, "HISS": 3.05, "HSE06, relaxed": 2.17}, "of_which_the_images'_correction_in_r²SCAN_eV": 0.37, "to_add_for_a_free_energy_eV": {"for its O, against 0.2 bar of O₂": {"100 °C": -0.39}, "for its H, against 0.05 bar of H₂": {"100 °C": 0.72}, "note": "Those two gases can't be in equilibrium together. In H₂, water sets a far lower potential for O, which wasn't calculated."}}, {"charge": "+1", "starting_structures": "2, of which 1 gave electrons to the conduction band", "hydrogen_is": "two H on metals", "hydrogen": [{"nearest_O_Å": 2.494, "its_metals": "Zn at 1.82 Å (3 O), Zn at 1.98 Å (4 O)", "other_H_Å": 2.399, "Bader_charge_e": -0.27}, {"nearest_O_Å": 2.362, "its_metals": "In at 1.77 Å (4 O), Ga at 2.02 Å (4 O)", "other_H_Å": 2.399, "Bader_charge_e": -0.37}], "from_the_chosen_site_Å": 0.79, "film's_change": {"furthest_move": "Zn by 0.67 Å", "move_over_0.5_Å": "1 Zn", "bonds_made": "1 Zn–O"}, "formation_energy_eV": {"r²SCAN": 4.5, "HSE06": 4.9, "DD-PBE0": 5.28, "HISS": 5.68}, "of_which_the_images'_correction_in_r²SCAN_eV": 0.08}, {"charge": "0", "starting_structures": "35", "hydrogen_is": "two H on metals", "hydrogen": [{"nearest_O_Å": 2.665, "its_metals": "Zn at 1.70 Å (3 O), Zn at 1.87 Å (4 O)", "other_H_Å": 2.538, "Bader_charge_e": -0.46}, {"nearest_O_Å": 2.378, "its_metals": "In at 1.75 Å (4 O), Ga at 1.83 Å (4 O)", "other_H_Å": 2.538, "Bader_charge_e": -0.42}], "from_the_chosen_site_Å": 0.92, "film's_change": {"furthest_move": "Zn by 0.68 Å", "move_over_0.5_Å": "1 Zn", "bonds_made": "1 Zn–O"}, "atoms_within_3.5_Å_xyz": "H 1.19 -0.44 -0.12; H -1.19 0.44 0.12; Zn 0.42 -0.83 -1.58; In -0.53 0.33 1.74; O -0.51 -2.06 1.26; O -1.55 -0.55 -2.01; Zn 2.47 -0.11 1.20; Ga -2.75 0.00 -0.72; O 0.92 2.50 -1.30; O 1.28 0.46 2.73; O -0.71 2.51 1.90; O 1.92 -0.23 -2.82; O 0.15 -2.77 -2.00", "H's_wavenumbers_cm⁻¹": [1782, 1346, 894, 738, 683, 549], "formation_energy_eV": {"r²SCAN": 3.13, "HSE06": 2.97, "DD-PBE0": 2.97, "HISS": 3.13, "HSE06, relaxed": 2.97}, "to_add_for_a_free_energy_eV": {"for its O, against 0.2 bar of O₂": {"100 °C": -0.39}, "for its H, against 0.05 bar of H₂": {"100 °C": 0.6, "250 °C": 0.84}, "note": "Those two gases can't be in equilibrium together. In H₂, water sets a far lower potential for O, which wasn't calculated."}}], "level_(+2/0)_from_the_conduction_edge_eV": {"r²SCAN": 0.61, "HSE06": 0.45, "DD-PBE0": 0.1, "HISS": 0.04, "HSE06, relaxed": 0.4}, "stable_charge_at_the_conduction_edge,_before_any_hop": {"r²SCAN": "+2", "HSE06": "+2", "DD-PBE0": "+2", "HISS": "+2", "HSE06, relaxed": "+2"}, "those_methods_agree_on_it": true, "formation_energy_of_this_site's_vacancy_with_no_H,_before_any_settling_elsewhere,_by_charge_eV": {"+2": {"r²SCAN": 2.72, "HSE06": 2.81, "DD-PBE0": 3.51, "HISS": 3.78, "HSE06, relaxed": 2.89}, "0": {"r²SCAN": 3.06, "HSE06": 2.9, "DD-PBE0": 2.94, "HISS": 3.41, "HSE06, relaxed": 2.91}}, "energy_of_filling_it_from_H₂,_for_each_H,_with_electrons_at_the_conduction_edge_eV": {"from charge 0 to 0": {"r²SCAN": 0.04, "HSE06": 0.03, "DD-PBE0": 0.01, "HISS": -0.14, "HSE06, relaxed": 0.03}, "from charge +2 to 0": {"r²SCAN": 0.2, "HSE06": 0.08, "DD-PBE0": -0.27, "HISS": -0.32, "HSE06, relaxed": 0.04}}, "notes": ["At charge +1, relaxing in HSE06 led to another structure, with a move of 2.7 Å, so that has no value."], "note_on_the_runs": "A run of rough relaxations has up to four, with the time of all and the steps of the longest.", "run_times": ["rough r²SCAN relaxations of a search, in our DFT code, 21 runs (168 to 169 atoms): 67 to 544 s each on 8 vCPUs (AMD EPYC).", "relaxations with a learned potential, and not DFT, 2 runs (169 atoms): 6 to 8 s each on one shared H100.", "r²SCAN relaxation and single point, in our DFT code, 3 runs (169 atoms): 153 to 381 s each on 8 vCPUs (AMD EPYC).", "single points in HSE06, DD-PBE0, HISS, with the search for lower states, in our DFT code, 4 runs (168 to 169 atoms): 37 to 101 s each on one H200.", "HSE06 relaxation and single point, in our DFT code, 4 runs (168 to 169 atoms): 21 to 104 s each on one H200.", "r²SCAN force constants by finite differences, in our DFT code, 3 runs (168 to 169 atoms): 188 to 471 s each on 8 vCPUs (AMD EPYC).", "the molecule O₂ in each method, in our DFT code (2 atoms): 46 s on one H200.", "the molecule H₂ in each method, in our DFT code (2 atoms): 46 s on one H200.", "rough r²SCAN relaxations of a search, in our DFT code (168 atoms): 7 s on one H200.", "r²SCAN relaxation and single point, in our DFT code (168 atoms): 14 s on one H200.", "single points in r²SCAN, HSE06, DD-PBE0, HISS, with the search for lower states, in our DFT code (168 atoms): 146 s on one H200.", "single points in HSE06, with the search for lower states, in our DFT code (168 atoms): 36 s on one H200."]}